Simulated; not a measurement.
{"formula": "K2GeSe2S", "space_group": "P-1", "property": "effective masses", "method": {"name": "r²SCAN+rVV10 without spin–orbit coupling or phonons, as the bare bands' conductivity masses, averaged over each edge's carriers at 300 K", "program": "The DFT code and BoltzTraP2 26.3.1", "known_error": "We have no test on bands as narrow as its holes', whose masses depend strongly on the functional, and whose real carriers often hop as small polarons, while in our tests the electrons' masses of 12 semiconductors were 8% off HSE06's."}, "notes": ["A carrier's mass is the harmonic mean over directions.", "The distance to the next band is the least at one k-point, among the states within 0.1 eV of the edge.", "Coordinates of k are in the reciprocal axes of the conventional cell.", "The remaining notes are on the crystal's structure and ground state.", "The gap in r²SCAN+rVV10 is typically 20 to 30% too narrow, by our tests."], "values": {"electron_mass_mₑ": 1.4, "electron_masses_by_direction_mₑ": {"at 2° from c": 0.77, "at 19° from b": 1.8, "at 11° from the normal to the bc plane": 3.6}, "electron_density_of_states_mass_mₑ": 1.7, "effective_density_of_conduction_states_at_300_K_per_cm3": 5.7e+19, "conduction_bottom_at": "zone-boundary point k = (0, 0.5, 0)", "distance_to_the_next_conduction_band_eV": 0.52, "hole_mass_mₑ": 4.2, "hole_masses_by_direction_mₑ": {"at 8° from a": 2.5, "at 7° from the normal to the ab plane": 5.1, "at 8° from the normal to the ac plane": 8.5}, "hole_density_of_states_mass_mₑ": 5.6, "effective_density_of_valence_states_at_300_K_per_cm3": 3.3e+20, "valence_top_at": "zone-boundary point k = (0, 0.5, 0.5)", "distance_to_the_next_valence_band_eV": 0.0}, "structure": {"cell": {"a": 6.742, "b": 7.372, "c": 8.337, "alpha": 75.33, "beta": 71.61, "gamma": 66.89}, "sites": [["K", "2i", 0.0967, 0.1968, 0.1313], ["K", "2i", 0.3444, 0.5561, 0.3154], ["Ge", "2i", 0.3666, 0.0552, 0.6827], ["Se", "2i", 0.163, 0.3809, 0.721], ["Se", "2i", 0.3758, 0.8108, 0.9171], ["S", "2i", 0.2822, 0.9622, 0.4749]], "relaxed_in": "r²SCAN+rVV10", "starting_structure": "a calculated one from the Open Quantum Materials Database"}, "ground_state": {"method": "r²SCAN+rVV10", "program": "dft", "energy_above_hull_meV_per_atom": 0, "magnetic_order": "none"}, "run_times": {"this_property": ["r²SCAN+rVV10 single point with band energies, 5 runs (12 atoms, 36 k-points): from 11 s (bands at 85 k-points) to 29 s (bands at 320 k-points) on 16 vCPUs (Intel Xeon), summing to 1.8 min.", "BoltzTraP2, band interpolation and Boltzmann transport (12 atoms, 7 bands, 599 irreducible k-points): 7 s on 4 vCPUs (AMD EPYC).", "Together these used 29 vCPU-minutes."]}}